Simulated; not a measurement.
{"formula": "Pb2SnS4", "space_group": "Cmmm", "property": "refractive index and optical absorption", "method": {"name": "r²SCAN+rVV10 by independent particles, moved to HSE06's gap, without excitons, local fields, phonons or spin–orbit coupling", "program": "dft", "known_error": "In our test on PbTe, whose gap spin–orbit coupling nearly closes, this method falsely made it a solar cell of 28% efficiency."}, "notes": ["The onsets share the error of HSE06's gap. In our tests on 56 compounds of Tl, Pb or Bi, HSE06 without spin–orbit coupling missed the measured gap by 0.5 eV on average, and was usually too wide.", "The remaining notes are on the crystal's structure and ground state.", "The ground state's two gaps alone don't show whether spin–orbit coupling has inverted the bands.", "Without spin–orbit coupling, the gap in r²SCAN+rVV10 of a compound of Pb, Bi or Po can be far wider than the real one, as it is in PbTe and Bi₂Te₃.", "With spin–orbit coupling a gap in r²SCAN+rVV10 is usually too narrow, unless the bands are inverted, so it needn't be nearer the real one than the gap without."], "caution": "Some of these results are doubtful; see the notes after them.", "values": {"refractive_index_at_long_wavelengths": 2.91, "electronic_permittivity": 8.49, "refractive_index_at_589_nm": 3.32, "refractive_index_at_589_nm_by_polarisation": {"along a": 3.48, "along b": 3.26, "along c": 3.23}, "birefringence_at_long_wavelengths": 0.096, "birefringence_at_589_nm": 0.249, "abbe_number": null, "onset_of_direct_absorption_at_1_per_μm_eV": 1.73, "onset_above_band_gap_eV": 0.94, "onset_of_direct_absorption_at_10_per_μm_eV": 2.56, "direct_absorption_at_589_nm_per_μm": 3.7, "efficiency_of_an_ideal_solar_cell_0.5_μm_thick_by_direct_absorption_percent": 11.0}, "structure": {"cell": {"a": 8.669, "b": 11.645, "c": 3.887}, "sites": [["Pb", "4e", 0.25, 0.25, 0], ["Sn", "2c", 0.5, 0, 0.5], ["S", "4g", 0.2956, 0, 0], ["S", "4j", 0, 0.2793, 0.5]], "relaxed_in": "r²SCAN+rVV10", "starting_structure": "a calculated one from the Alexandria database"}, "ground_state": {"method": "r²SCAN+rVV10", "program": "dft", "energy_above_hull_meV_per_atom": 73, "magnetic_order": "none"}, "notes_on_the_results": {"notes": ["Spin–orbit coupling takes much of HSE06's gap, so this spectrum, which lacks it, may be far from the real one.", "Every transition is moved up by 0.42 eV, which makes the least direct gap 0.80 eV, as in HSE06. That is also its band gap, to within 0.02 eV.", "The transition across r²SCAN+rVV10's least direct gap, at Γ, is forbidden or nearly so: its Kane energy 2|p|²/m is under 0.01 eV. The first transition at that point whose mean Kane energy is 1 eV or more lies 2.26 eV higher.", "Direct absorption that is under 1 per μm, but can still matter in a thick piece, begins at the least direct gap of 0.80 eV.", "Some polarisation reaches 1 per μm at 1.69 eV, and at 2.02 eV all of them do, a spread of 0.33 eV. By axis, it is first reached at 2.02 eV along a, 1.90 eV along b and 1.69 eV along c.", "Up to 8 eV, the mean ε₂, smoothed by 0.1 eV, has a peak of 17 at 4.3 eV.", "Light of 589 nm lies above the direct gap, so the index there is the real part of a complex one, which we haven't tested and which can change fast with the wavelength. The mean index rises by 0.2446 from 656 to 486 nm, for an Abbe number of 9.5, which doesn't count, since the crystal absorbs at or near those wavelengths.", "Sunlight (AM1.5G) offers 55.2 mA/cm² above the band gap of 0.79 eV, of which a film 500 nm thick on a mirror, with no reflection at its front, absorbs 24.6. With only the radiative loss of a perfect absorber with that gap, a film's efficiency would be 11.0%. That is as uncertain as the absorption near the edge.", "The shift exceeds the gap that it corrects, so the strength of the absorption near the edge is uncertain. If p, d or f levels of Pb form a band edge, spin–orbit coupling mixes them, which can brighten a weak or forbidden transition, though not one that parity forbids, and can shrink the spread between polarisations.", "Spin–orbit coupling, which is left out, narrows the band gap by 0.48 eV, but hardly changes the least direct one. A solar cell's efficiency could be far from this one.", "Spin–orbit coupling may invert these bands, which would make this spectrum's edge false.", "The remaining notes are on the crystal's structure and ground state.", "Another structure of this formula, one built by analogy with a form of Pb₂GeS₄, in space group P2_1/c, lies 12 meV per atom below the crystal."]}, "run_times": {"this_property": ["HSE06 single point with band energies (7 atoms, 105 k-points, bands at 5 k-points): 20 s on 16 vCPUs (Intel Xeon).", "r²SCAN+rVV10 single point with independent-particle optics (7 atoms, 168 k-points, 84-point k-mesh for the optics, 69 bands, k·p interpolation between the k-points): 29 s on 4 vCPUs (Intel Xeon).", "r²SCAN+rVV10 single point with independent-particle optics (7 atoms, 168 k-points, 1 k-point for the optics, 10 empty bands): 15 s on 4 vCPUs (Intel Xeon).", "Together these used 8.3 vCPU-minutes."]}}